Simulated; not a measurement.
{"series": "Ir(Me-amd)(CO)2* + O* → Ir(CH3NC(CH3)NCH2)(CO)2* + OH* (Me-amd is N,N'-dimethylacetamidinate, C4H9N2) on Ir(111)", "what_changes": "the layer that covers the face", "about": "These values are gathered from the members' own records, and the series may have further members that aren't given here. A pair of members is compared in the methods that have both. The methods disagree on it if two put it in opposite orders, each by more than any stated margin, and it's otherwise too close to tell if one is within that margin. Signs are counted likewise. A percentage is null where the mean size is within the margin. Agreement between methods doesn't show that they're right.", "quantities": [{"quantity": "the top above the reactants, in eV", "methods_and_checks": ["Plane-wave PAW DFT. rev-vdW-DF2 made the structures and vibrations, from starts that learned potentials proposed, and r²SCAN+rVV10, optB88-vdW and RPBE are single points on those structures. optB88-vdW is close kin to rev-vdW-DF2, so their agreement shows little. RPBE has no dispersion, so it binds large fragments too weakly, to the slab and to each other. A star marks what is adsorbed. Energies are electronic, with no zero-point energy unless they say so. PET-MAD ran with D3 dispersion. A covered cell keeps its whole layer, and no barrier to getting through that is counted. Against 15 barriers of small molecules on Ru, Rh, Ir and NiAl, derived from measurements (three are those of functionals that match molecular beams, one of them RPBE), the mean absolute error was 0.41 eV (46% of the mean size) in rev-vdW-DF2, 0.50 (55%) in r²SCAN+rVV10, 0.35 (39%) in optB88-vdW and 0.16 (18%) in RPBE. On average rev-vdW-DF2 put the 7 from the gas 0.56 eV (77%) too low, the 5 splittings on the surface 0.29 eV (31%) too low and the 3 recombinations 0.28 eV (22%) too high. In rev-vdW-DF2, 29 differences between them of over 0.2 eV (0.87 on average) were 58% off, and 86% had the right sign. So rev-vdW-DF2 missed our pass mark (0.2 eV and 25%, with differences under 50% off and 85% right in sign). RPBE met it. Trends between faces are barely tested. No measured case had a halogen, a precursor or a large ligand, or was on Mo or a silicide. That check is of clean faces. Among spectators only two values were checked, water's binding among O on Ru and CO's barrier to burning among O on Rh (with 0.44 of a layer, against the measured 0.5), and the mean absolute error was 0.18 eV (20% of the mean size) in rev-vdW-DF2, 0.33 (37%) in r²SCAN+rVV10, 0.18 (21%) in optB88-vdW and 0.27 (30%) in RPBE. These are too few for a pass."], "members": [{"member": "none", "rev-vdW-DF2": 1.26, "r²SCAN+rVV10": 1.35, "optB88-vdW": 1.3, "RPBE": 1.49}, {"member": "O*, 12 in the cell, or 7.4 a nm²", "rev-vdW-DF2": 0.97, "r²SCAN+rVV10": 1.22, "optB88-vdW": 0.97}]}]}